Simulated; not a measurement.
{"formula": "Y2FePt4Si3", "space_group": "P-4m2", "property": "band gap", "method": {"name": "HSE06, without phonons or spin–orbit coupling", "program": "dft", "known_error": "In our tests HSE06 closed several narrow gaps, of up to 0.3 eV, and an optical one of 0.75 eV. A zero can also be false where the real crystal has a lower symmetry."}, "notes": ["The remaining notes are on the crystal's structure and ground state.", "r²SCAN puts the magnetic metals Cr, Fe and Co too low in energy beside many of their compounds, so one that has been made can seem unstable, most of all where that element is among its competing phases.", "r²SCAN can give a metal moments that are too large, or that the real one lacks, and can choose the wrong order."], "structure": {"cell": {"a": 4.148, "c": 10.009}, "sites": [["Y", "2g", 0, 0.5, 0.2457], ["Fe", "1a", 0, 0, 0], ["Pt", "1c", 0.5, 0.5, 0.5], ["Pt", "1d", 0, 0, 0.5], ["Pt", "2g", 0, 0.5, 0.8676], ["Si", "1b", 0.5, 0.5, 0], ["Si", "2g", 0, 0.5, 0.6343]], "relaxed_in": "r²SCAN", "starting_structure": "a calculated one from the Alexandria database"}, "values": {"band_gap_eV": 0.0}, "ground_state": {"method": "r²SCAN", "program": "dft", "energy_above_hull_meV_per_atom": 12, "band_gap_eV": 0.0, "band_gap_with_spin_orbit_eV": 0.0, "magnetic_order": "antiferromagnetic"}, "run_times": {"this_property": ["HSE06 single point with band energies (20 atoms, 50 k-points, bands at 7 k-points, spin-polarised): 3.3 min on 16 vCPUs (AMD EPYC).", "HSE06 single point (20 atoms, 50 k-points, spin-polarised): 1.9 min on 16 vCPUs (AMD EPYC).", "Together these used 83 vCPU-minutes."]}}